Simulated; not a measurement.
{"formula": "CoIrAl2", "space_group": "Fm-3m", "property": "magnetocrystalline anisotropy and orbital moments", "method": {"name": "r²SCAN with spin–orbit coupling, in the projected form, by second variation, summed by tetrahedra", "program": "dft", "known_error": "On 20 ferromagnetic metals in our tests, given their measured structures and orders, it had the measured easy direction for 16 and the anisotropy constant within a factor of two for 10, but another order can reverse its sign. r²SCAN has no unique form for spins that can tilt. On 60 random magnets with small cells, in the DFT code but with smearing, older PAW data and coarser k-meshes, the spin–orbit part in its multicollinear form, which we trust less, differed from the projected form's by a median of 21%, and had the other sign for 6. In the projected form, second variation came within 10% of self-consistent runs for 56 of the 58 of those that had both."}, "notes": ["With so heavy an element, second variation can be a third off a self-consistent result.", "The anisotropy is for 0 K, and includes the dipolar energy. We haven't tested the orbital moments against measurements.", "The remaining notes are on the crystal's structure and ground state.", "r²SCAN can give a metal moments that are too large, or that the real one lacks, and can choose the wrong order."], "structure": {"cell": {"a": 5.865}, "sites": [["Co", "4a", 0, 0, 0], ["Ir", "4b", 0.5, 0.5, 0.5], ["Al", "8c", 0.25, 0.25, 0.25]], "relaxed_in": "r²SCAN", "starting_structure": "a calculated one from the Materials Project"}, "values": {"anisotropy_constant_MJ_per_m3": -10.0, "anisotropy_energy_meV_per_magnetic_atom": -3.2, "easy_plane_at_right_angles_to": "c", "direction_is_clear_of_the_k_point_error": true, "orbital_moments_μB": {"spins along c": {"Co": -0.002, "Ir": 0.005}, "spins along a": {"Co": 0.035, "Ir": 0.01}}}, "ground_state": {"method": "r²SCAN", "program": "dft", "energy_above_hull_meV_per_atom": 0, "magnetic_order": "antiferromagnetic"}, "notes_on_the_results": {"notes": ["In the calculated order, spins are opposed in 2/3 of the Co–Co pairs at 4.15 Å and in none at 5.87 Å. The real crystal's pattern can be another.", "Spin–orbit coupling is added to the collinear state by second variation. In r²SCAN the spin moments within atomic spheres are Co ±0.96 μB.", "The spins lie in the plane at right angles to c. Along c they cost 3.16 meV per magnetic atom more, so K = −10.04 MJ/m³, to within about 0.18 from the k-points and how they are summed. The order has less symmetry than the crystal, and this is for the domain whose spins are reversed by the shortest step along [011] and kept by that along [110].", "In meV per magnetic atom, the energy along a less that along c is made of −3.10 from spin–orbit coupling in second variation with smearing, −0.05 from removing the smearing and +0.00 from the dipolar fields between the atoms (without a sample's shape). Half the change in each element's spin–orbit energy is Co −0.13, Ir −2.90, Al −0.01. That splits what two elements cause together equally between them, and would add up to the first part if second order were exact.", "Orbital moments are means over a site's atoms, projected on orthogonalised (Löwdin) atomic orbitals, in second variation, and positive where parallel to the atom's spin.", "The dipolar part is summed over the spin density of the run without spin–orbit coupling. It leaves out each atom's field on itself, taking an atom to be all the points that lie nearest to it.", "In its projected form, r²SCAN sees the spin density only along the direction that is being tested, so a tilt of the spins away from that direction has no exchange field.", "The finest k-mesh has 4,536 points. The directions' energies are summed on it by tetrahedra, which have no smearing but converge more slowly with the k-mesh. The density, the spin and orbital moments and the elements' shares have a Gaussian smearing of 0.1 eV. The PAW data and the cutoff, of 627 eV, are the defaults of the DFT code."]}, "run_times": {"this_property": ["r²SCAN single point (8 atoms, 567 k-points, spin-polarised): 17 s on 4 vCPUs (Intel Xeon).", "NumPy and SciPy, dipolar sum over the spin density: 4 s on 4 vCPUs (Intel Xeon).", "r²SCAN single point with force-theorem magnetic anisotropy, continued from the converged state (8 atoms, 567 k-points, 4,536-point k-mesh for the non-self-consistent bands, spin-polarised): 3.8 min on 4 vCPUs (Intel Xeon).", "Together these used 16 vCPU-minutes."]}}